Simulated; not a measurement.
{"formula": "Ca2SeI2", "space_group": "R-3m", "property": "effective masses", "method": {"name": "r²SCAN+rVV10 without spin–orbit coupling or phonons, as the bare bands' conductivity masses, averaged over each edge's carriers at 300 K", "program": "The DFT code and BoltzTraP2 26.3.1", "known_error": "In our tests against HSE06 with spin–orbit coupling, r²SCAN's mean masses were 8% off for the electrons of 12 semiconductors and 13% off for the holes of nine, which were mostly too light."}, "notes": ["A carrier's mass is the harmonic mean over directions.", "The distance to the next band is the least at one k-point, among the states within 0.1 eV of the edge.", "Spin–orbit coupling on its heavy atoms can change the masses markedly.", "Coordinates of k are in the reciprocal axes of the conventional cell.", "The remaining notes are on the crystal's structure and ground state.", "The gap in r²SCAN+rVV10 is typically 20 to 30% too narrow, by our tests.", "With spin–orbit coupling a gap in r²SCAN+rVV10 is usually too narrow, so it needn't be nearer the real one than the gap without."], "values": {"electron_mass_mₑ": 0.78, "electron_masses_by_direction_mₑ": {"in the ab plane": 0.53, "along c": 19}, "electron_density_of_states_mass_mₑ": 2.9, "effective_density_of_conduction_states_at_300_K_per_cm3": 1.3e+20, "conduction_bottom_at": "zone-boundary point k = (0.5, 0, 0.5)", "distance_to_the_next_conduction_band_eV": 1.48, "hole_mass_mₑ": 1.0, "hole_masses_by_direction_mₑ": {"in the ab plane": 1.6, "along c": 0.58}, "hole_density_of_states_mass_mₑ": 1.3, "effective_density_of_valence_states_at_300_K_per_cm3": 3.7e+19, "valence_top_at": "Γ", "distance_to_the_next_valence_band_eV": 0.0}, "structure": {"cell": {"a": 4.313, "c": 31.436}, "sites": [["Ca", "6c", 0, 0, 0.3864], ["Se", "3a", 0, 0, 0], ["I", "6c", 0, 0, 0.2217]], "relaxed_in": "r²SCAN+rVV10", "starting_structure": "a calculated one, made by putting other elements into a structure from the Materials Project or the Crystallography Open Database and relaxing it with the learned potential PET-OMat"}, "ground_state": {"method": "r²SCAN+rVV10", "program": "dft", "energy_above_hull_meV_per_atom": 14, "magnetic_order": "none"}, "run_times": {"this_property": ["r²SCAN+rVV10 single point with band energies, 2 runs (5 atoms, 64 k-points): 10 s (bands at 48 k-points) and 17 s (bands at 129 k-points) on 4 vCPUs (Intel Xeon).", "r²SCAN+rVV10 single point with band energies, 4 runs (5 atoms, 64 k-points): from 6 s to 10 s (both of those: bands at 320 k-points) on 16 vCPUs (Intel Xeon), summing to 32 s.", "BoltzTraP2, band interpolation and Boltzmann transport (5 atoms, 5 bands, 594 irreducible k-points): 27 s on 4 vCPUs (Intel Xeon).", "Together these used 12 vCPU-minutes."]}}